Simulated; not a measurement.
{"formula": "Ba4Zr3TiO12", "space_group": "I4mm", "property": "point defect", "of": {"defect": "Zr vacancy", "site": ["Zr", "2a", 0, 0, 0.2465]}, "method": {"name": "HSE06 supercell at one k-point, with the atoms held where r²SCAN left them after a search in PBEsol, and corrected for its size", "program": "VASP 6.6.1, with our DFT code for the band gap and the permittivities, and pydefect 0.10.1 for the correction", "known_error": "This sort of defect wasn't checked systematically, but donors' levels deeper than 0.1 eV were 0.3 eV from measured ones on average, and anion vacancies' 0.5 eV."}, "notes": ["The remaining notes are on the crystal's structure and ground state.", "In a wide-gap oxide of Ti, V, Nb, Ta, Mo or W, the gap in r²SCAN is typically 0 to 15% below the measured edge of absorption, by our tests."], "caution": "Some of these results are doubtful; see the notes after them.", "values": {"stable_charges": null, "transition_levels": null}, "structure": {"cell": {"a": 8.302, "c": 8.323}, "sites": [["Ba", "8c", 0.2495, 0.2495, 0], ["Zr", "2a", 0, 0, 0.2465], ["Zr", "4b", 0, 0.5, 0.2521], ["Ti", "2a", 0, 0, 0.7446], ["O", "2a", 0, 0, -0.0012], ["O", "2a", 0, 0, 0.5141], ["O", "4b", 0, 0.5, 0.0032], ["O", "8d", 0.2421, 0, 0.7533], ["O", "8d", 0.25, 0, 0.2558]], "relaxed_in": "r²SCAN", "starting_structure": "an ordered model of a disordered alloy, made by putting other elements into a structure from the Materials Project or the Crystallography Open Database and relaxing it with the learned potential PET-OMat"}, "ground_state": {"method": "r²SCAN", "program": "our DFT code", "energy_above_hull_meV_per_atom": 10, "magnetic_order": "none"}, "notes_on_the_results": {"notes": ["By its imaginary polar vibration the perfect crystal would distort at 0 K, and these numbers are for the undistorted form.", "Charges from +4 to −4 were calculated, in a supercell of 80 atoms whose images lie 11.7 Å apart. There, at one mean-value k-point, away from Γ, VASP relaxed 62 defect structures with PBEsol, and then, with r²SCAN, the best at each charge that the defect held. A relaxation stops, often at its first step in the second functional, once it is predicted to gain under 4 meV more in the first or 8 meV in the second, and that gain is counted. One that runs out of steps may have up to 50 meV left. The size correction (after Kumagai and Oba) uses a static permittivity taken as 75 to over 200 by axis. In our DFT code's perturbation theory with r²SCAN a polar vibration is imaginary, at 68i cm⁻¹, so the crystal has no static permittivity of its own, and that vibration is taken as real and very soft. Of two sites it is on the one that is lowest at a charge of −4, by 0.04 eV in PBEsol. Its other charges were started only there, and on another site its levels may differ.", "VASP then ran HSE06 on ten of the defect's structures and on the perfect cell, with the atoms held. Those are the states that were stable in r²SCAN or might become so, and the hybrid hasn't tested any other charge. The valence-band top is the perfect cell's highest level, moved by r²SCAN's step from its k-point to the true top, and the gap of 4.2 eV is HSE06's by our DFT code.", "Its levels in HSE06 aren't settled, since not every run finished soundly.", "Counting from the valence-band top, the study from r²SCAN's energies, in the same gap, has (+4/+3) at 0.67 eV; (+3/0) at 1.07 eV; (0/−4) at 1.30 eV. Not all of that study's levels are settled.", "These further numbers aren't settled. By HSE06's own states, at +4, +3, +1, 0, −1, −2, −3 and −4, (+4/+3) lies 0.20 eV above the valence-band top, the metastable (−3/−4) lies 0.78 eV above the valence-band top, (+3/0) lies 1.10 eV above the valence-band top and (0/−4) lies 1.35 eV above the valence-band top."]}, "run_times": {"this_property": ["Our DFT code, r²SCAN single point, 2 runs (20 atoms): 13 s (32 k-points) and 26 s (192 k-points) on 4 vCPUs (AMD EPYC).", "Our DFT code, HSE06 single point with band energies (20 atoms, 3×3×3 k-mesh, bands at 1 k-point): 29 s on 16 vCPUs (AMD EPYC).", "Our DFT code, r²SCAN single point with band energies (20 atoms, 4×4×4 k-mesh, bands at 4 k-points): 9 s on 4 vCPUs (AMD EPYC).", "Our DFT code, r²SCAN DFPT Γ-point phonons, permittivity and Born charges with their ground state (20 atoms, 32 k-points, further k-points of its own for the field's response): 47 s on 16 vCPUs (AMD EPYC).", "pydefect, finite-size charge corrections, 70 runs: 2 to 7 s each on 4 vCPUs, summing to 3.1 min.", "Its runs, timed or not, include those on the perfect crystal, and the semilocal search for the defect's structures."]}}